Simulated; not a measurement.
{"formula": "Sn3(P2O7)2", "space_group": "P-1", "property": "refractive index and optical absorption", "method": {"name": "r²SCAN+rVV10 by independent particles, moved to HSE06's gap, without excitons, local fields, phonons or spin–orbit coupling", "program": "dft", "known_error": "In our tests on 54 crystals with direct gaps over 1.2 eV, it missed the refractive index measured below the gap by 3% on average, while Abbe numbers were about a quarter too high, and absorption near the edge was often only half the measured."}, "notes": ["The remaining notes are on the crystal's structure and ground state.", "The gap in r²SCAN+rVV10 is typically 20 to 30% too narrow, by our tests."], "caution": "The crystal's structure or ground state is in some doubt; see the notes after the results.", "structure": {"cell": {"a": 5.483, "b": 6.984, "c": 9.005, "alpha": 90.8, "beta": 83.34, "gamma": 68.28}, "sites": [["Sn", "1a", 0, 0, 0], ["Sn", "2i", 0.1545, 0.6077, 0.3292], ["P", "2i", 0.2354, 0.6446, 0.7178], ["P", "2i", 0.3462, 0.3079, 0.9602], ["O", "2i", 0.0742, 0.5802, 0.6139], ["O", "2i", 0.0682, 0.852, 0.7987], ["O", "2i", 0.1938, 0.1801, 0.9073], ["O", "2i", 0.2343, 0.4181, 0.1101], ["O", "2i", 0.3218, 0.4731, 0.8357], ["O", "2i", 0.3558, 0.8135, 0.0604], ["O", "2i", 0.4908, 0.6437, 0.6332]], "relaxed_in": "r²SCAN+rVV10", "starting_structure": "a calculated one from the Alexandria database"}, "values": {"refractive_index_at_long_wavelengths": 1.69, "electronic_permittivity": 2.86, "refractive_index_at_589_nm": 1.72, "refractive_index_at_589_nm_by_polarisation": {"at 19° from b": 1.68, "at 12° from c": 1.73, "at 9° from a": 1.74}, "birefringence_at_long_wavelengths": 0.053, "birefringence_at_589_nm": 0.06, "abbe_number": 38, "onset_of_direct_absorption_at_1_per_μm_eV": 4.84, "onset_above_band_gap_eV": 0.28, "onset_of_direct_absorption_at_10_per_μm_eV": 5.66, "direct_absorption_at_589_nm_per_μm": 0, "efficiency_of_an_ideal_solar_cell_0.5_μm_thick_by_direct_absorption_percent": 0.0}, "ground_state": {"method": "r²SCAN+rVV10", "program": "dft", "energy_above_hull_meV_per_atom": 47, "magnetic_order": "none"}, "notes_on_the_results": {"notes": ["Every transition is moved up by 0.79 eV, which makes the least direct gap 4.75 eV, as in HSE06. The band gap in HSE06 is 4.56 eV, and without phonons nothing is absorbed between the two.", "The transition across r²SCAN+rVV10's least direct gap, at Γ, is weak: its Kane energy 2|p|²/m is 0.14 eV, as a mean over polarisations. The first transition at that point whose mean Kane energy is 1 eV or more lies 1.62 eV higher.", "Some polarisation reaches 1 per μm at 4.76 eV, and at 4.97 eV all of them do, a spread of 0.22 eV. The first polarisation lies at 42° from c and the last at 6° from a, 81° apart.", "Up to 12 eV, the mean ε₂, smoothed by 0.1 eV, has a peak of 2.4 at 7.5 eV.", "The onsets share the error of HSE06's gap. In our tests on crystals other than halides to which it gave 4 to 6 eV, HSE06 missed 14 measured band gaps by 0.4 eV on average, nearly always too narrow, and 28 edges of absorption by as much, either way.", "The remaining notes are on the crystal's structure and ground state.", "Another structure of this formula, one from the Materials Project in space group P2_1/c, lies 15 meV per atom below the crystal."]}, "run_times": {"this_property": ["HSE06 single point with band energies (21 atoms, 18 k-points, bands at 7 k-points): 12 s on 16 vCPUs (AMD EPYC).", "r²SCAN+rVV10 single point with independent-particle optics (21 atoms, 60 k-points, 140 bands, k·p interpolation between the k-points): 22 s on 16 vCPUs (AMD EPYC).", "r²SCAN+rVV10 single point with independent-particle optics (21 atoms, 60 k-points, 1 k-point for the optics, 38 empty bands): 38 s on 16 vCPUs (Intel Xeon).", "Together these used 19 vCPU-minutes."]}}